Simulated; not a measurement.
{"formula": "LuTa3O9", "space_group": "Pnma", "property": "band gap", "method": {"name": "HSE06, without phonons or spin–orbit coupling, but for the values that name the coupling", "program": "dft"}, "notes": ["The change that spin–orbit coupling makes to the gap is from HSE06 made self-consistent with it."], "caution": "The crystal's structure or ground state is in some doubt; see the notes after the results.", "values": {"band_gap_eV": 4.29, "gap_type": "direct", "valence_top_at": "Γ", "conduction_bottom_at": "Γ", "least_direct_gap_eV": 4.29, "band_gap_with_spin_orbit_eV": 4.26, "least_direct_gap_with_spin_orbit_eV": 4.26}, "structure": {"cell": {"a": 6.365, "b": 7.535, "c": 12.423}, "sites": [["Lu", "4c", 0.0594, 0.25, 0.4651], ["Ta", "4a", 0, 0, 0], ["Ta", "8d", 0.1948, 0.0027, 0.7116], ["O", "4c", 0.1469, 0.25, 0.663], ["O", "4c", 0.3023, 0.25, 0.1903], ["O", "4c", 0.4226, 0.25, 0.4702], ["O", "8d", 0.0075, 0.0505, 0.8423], ["O", "8d", 0.1136, 0.0426, 0.3315], ["O", "8d", 0.2016, 0.534, 0.5344]], "relaxed_in": "r²SCAN", "starting_structure": "a calculated one from the Materials Project"}, "ground_state": {"method": "r²SCAN", "program": "dft", "energy_above_hull_meV_per_atom": 21, "band_gap_eV": 3.23, "band_gap_with_spin_orbit_eV": 3.2, "magnetic_order": "none"}, "notes_on_the_results": {"notes": ["The remaining notes are on the crystal's structure and ground state.", "Another structure of this formula, one from the Materials Project in space group P2_1/m, lies 16 meV per atom below the crystal."], "on_the_method": {"known_error": "In our tests on 35 oxides of early transition metals to which it gave over 4 eV, HSE06's gap was always wider than the measured one, mostly an edge of absorption, by 1.0 eV on average."}}, "run_times": {"this_property": ["HSE06 single point with band energies (52 atoms, 12 k-points, bands at 4 k-points): 41 s on 32 vCPUs (AMD EPYC).", "HSE06 single point (52 atoms, 8 k-points): 34 s on 16 vCPUs (AMD EPYC).", "HSE06+SOC single point (52 atoms, 8 k-points): 2.8 min on 32 vCPUs (AMD EPYC).", "Together these used 2.0 vCPU-hours."]}}